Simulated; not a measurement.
{"material": "amorphous SiO₂/largely crystalline HfO₂ with an oxide layer of 75% Ta and 25% Li", "family": "dipole layers between amorphous silica and largely crystalline hafnia", "design": {"dopant": "Li", "codopant": "Ta", "share": 75}, "added_cations_1e14_per_cm2": {"Li": 1.81, "Ta": 5.44}, "method": "Learned potentials made this structure. NEP89 quenched the two films, and PET-MAD relaxed them, and then, with every mass set to 25 u, melted the middle of the stack at 5000 K, held it at 3200 K for 4.5 ps, cooled it to 1400 K in 9 ps and then to 100 K, and relaxed it. r²SCAN at 500 eV (PAW, Γ point, dipole correction) then relaxed it for up to 12 steps, towards 0.12 eV/Å. Atoms tagged 0 stayed where the potentials put them, and those tagged 2 moved as one body. The undoped stacks' and crystalline oxides' values were calculated beforehand in the DFT code, with the same PAW files. A threshold shift is the vacuum step of a blank, which is the same stack with a layer of HfO₂, less this stack's.", "check_against_measurements": "This method missed its check: for six elements, differences between mean shifts were 0.32 V off, where 0.25 was allowed and predicting no change gives 0.44. That supports a large change's direction, and not its size. The other quantities are unchecked. No measured shift was compared for Li.", "limits": "There is no silicon channel, gate metal or fixed charge, and the layer was put at the interface by hand. The potentials have no explicit long-range electrostatics. PET-MAD's energies favour large dipoles more than r²SCAN's do, so it probably exaggerates differences between layers. The slab's free faces can set its gap. The melt's height is fixed by an assumed volume for each oxide, which the added thickness mostly repeats.", "note": "This is one small glass. Its step scatters from glass to glass by 0.6 to 1.2 V, depending on the layer, so only the mean of many is a prediction. A state's shares are as the DFT code divides it among the atoms, and another division would give other shares.", "zero_of_the_shifts": "The blank only adds HfO₂ to HfO₂, which should shift nothing, yet its vacuum step lies 0.26 ± 0.05 V from that of the stack with no layer, for an unknown cause. So the zero of these shifts is unsure by about that much, and those from the blank were mostly more negative than the measured ones.", "threshold_shift_of_all_cells_V": {"mean": -0.517, "standard_error": 0.08, "cells": 126, "mean_from_the_stack_with_no_layer": -0.257}, "r2SCAN": {"vacuum_step_hafnia_less_silica_eV": -2.208, "slab_gap_eV": 3.87, "highest_filled_state_shares": {"Si": 0.0, "O": 0.94, "Hf": 0.03, "Li": 0.01, "Ta": 0.02}, "lowest_empty_state_shares": {"Si": 0.0, "O": 0.36, "Hf": 0.14, "Li": 0.0, "Ta": 0.5}, "threshold_shift_V": 0.607, "largest_force_left_eV_per_angstrom": 0.094, "dopants": {"Li": {"effective_coordination_number": 3.54, "oxygen_bond_angstrom": 1.983, "share_of_its_oxygens_on_Si": 0.12, "share_of_its_oxygens_on_Hf": 1.0}, "Ta": {"effective_coordination_number": 4.83, "oxygen_bond_angstrom": 1.933, "share_of_its_oxygens_on_Si": 0.29, "share_of_its_oxygens_on_Hf": 0.74}}, "Si_O_Si_bridges": 42, "oxygens_on_one_Si": 12, "O_O_bonds": 0}, "structure_from_the_learned_potentials": {"cell_angstrom": [10.5, 10.5, 29.0], "elements": "Si Si Si Si O Si O O O O O O O O Si O Si O O O O Si Si O Si O Si Si O Si O Si O O Si O O Si Si O Si O O O Si O Si O O O O O O O O Si O O O Si O O O O O O Si O O O Si O O O O Hf Hf Hf O O Hf O Hf O Hf O O Hf O O Hf Hf O O Hf Hf O O Hf Hf O O O O Hf O O Hf O Hf O O Hf O O O O O O O Hf O O O O Hf Hf O O O O O Hf Hf O O O O O O O O Hf Hf Li Ta Ta Ta O O O O Ta O O O O O Ta Ta O O O O Li O O O", "tags": "101101010100101010011001100100000010100100011100110111110010110101011110122222222111122111122121111111221112212121212212111211212211122212122222111111111111111111111111", "positions_angstrom": [[5.429, 1.158, 11.07], [0.029, 0.477, 6.166], [6.192, 2.23, 13.95], [2.097, 2.15, 9.968], [0.359, 4.674, 5.527], [10.061, 3.549, 10.67], [9.82, 3.483, 7.549], [9.85, 3.657, 12.262], [0.684, 6.24, 7.737], [3.818, 2.586, 19.491], [0.181, 1.954, 5.515], [3.672, 9.9, 7.818], [0.231, 7.376, 9.969], [10.15, 7.222, 5.538], [4.507, 3.759, 9.482], [7.643, 7.976, 5.616], [10.363, 6.058, 9.117], [6.54, 6.491, 7.414], [8.519, 3.264, 5.246], [4.572, 10.45, 10.297], [2.803, 8.471, 9.938], [5.299, 6.483, 8.426], [2.772, 0.63, 7.217], [3.085, 2.144, 13.932], [8.248, 10.395, 11.3], [7.267, 3.893, 7.468], [9.726, 9.904, 8.687], [3.287, 6.617, 13.702], [4.418, 3.445, 7.918], [9.18, 8.419, 6.043], [9.658, 9.838, 5.367], [4.358, 3.107, 6.347], [4.987, 6.878, 5.335], [2.139, 1.494, 8.445], [1.377, 8.817, 13.083], [1.559, 10.446, 6.375], [0.782, 1.594, 13.348], [0.732, 6.16, 6.107], [6.57, 6.749, 5.826], [5.174, 8.004, 9.076], [3.713, 6.039, 5.998], [9.44, 8.628, 7.662], [3.912, 6.239, 7.602], [5.305, 2.596, 10.301], [4.092, 9.232, 9.282], [0.844, 9.239, 11.623], [8.556, 4.02, 8.423], [9.779, 0.637, 7.611], [2.424, 10.066, 13.451], [0.109, 8.568, 14.035], [2.232, 6.563, 5.605], [0.536, 2.338, 10.251], [5.228, 5.25, 9.552], [9.164, 1.099, 11.871], [8.634, 3.304, 9.872], [1.216, 8.641, 10.181], [7.074, 5.351, 5.175], [8.817, 5.601, 8.746], [7.492, 4.61, 16.324], [9.993, 3.36, 5.938], [0.321, 4.865, 10.11], [2.604, 1.357, 11.358], [3.708, 4.437, 5.65], [0.756, 9.788, 9.159], [3.584, 1.677, 6.258], [2.333, 7.492, 12.745], [7.146, 3.866, 5.844], [2.964, 3.546, 9.985], [5.372, 1.483, 12.719], [8.702, 9.882, 9.851], [2.254, 1.12, 12.948], [5.812, 2.971, 5.614], [0.76, 5.438, 20.258], [0.664, 6.558, 23.772], [7.667, 6.558, 23.765], [4.167, 10.439, 22.294], [5.916, 2.604, 23.395], [7.666, 10.441, 22.296], [5.916, 4.074, 22.002], [9.418, 6.603, 21.809], [9.415, 2.603, 23.401], [6.896, 0.62, 10.894], [2.25, 6.385, 16.616], [8.003, 6.747, 14.23], [2.31, 1.203, 19.594], [5.917, 6.602, 21.809], [9.417, 4.074, 22.01], [8.543, 8.715, 14.166], [0.821, 7.898, 16.896], [5.802, 5.428, 18.326], [9.65, 6.442, 19.673], [7.667, 5.189, 22.292], [7.662, 3.751, 23.822], [2.251, 10.083, 18.352], [0.667, 5.191, 22.297], [6.625, 5.617, 14.933], [5.899, 2.936, 18.075], [9.717, 0.095, 17.88], [8.306, 0.815, 16.181], [4.158, 4.09, 18.134], [3.098, 7.498, 15.113], [4.443, 9.557, 16.438], [2.413, 1.354, 21.812], [2.415, 9.327, 22.011], [9.143, 1.321, 19.602], [0.896, 7.934, 19.728], [2.796, 5.093, 13.846], [0.664, 10.441, 22.297], [5.918, 1.351, 21.812], [5.854, 1.582, 19.649], [2.412, 6.605, 21.814], [9.604, 4.869, 18.15], [4.166, 5.19, 22.293], [6.179, 8.137, 18.721], [4.168, 6.556, 23.767], [5.726, 0.302, 18.189], [9.415, 9.326, 22.006], [4.167, 3.749, 23.82], [4.103, 0.142, 20.148], [5.917, 9.323, 22.005], [4.365, 9.283, 18.515], [7.64, 0.218, 20.137], [7.645, 2.797, 19.94], [0.666, 1.309, 23.772], [2.374, 5.183, 18.295], [7.515, 4.138, 18.292], [2.416, 2.603, 23.397], [0.969, 2.433, 18.328], [7.665, 9.0, 23.822], [0.663, 9.001, 23.823], [3.569, 2.694, 16.646], [3.243, 7.508, 17.95], [2.512, 6.622, 19.747], [2.415, 7.854, 23.399], [4.167, 8.998, 23.821], [0.666, 3.751, 23.825], [7.67, 5.743, 20.007], [7.666, 1.308, 23.771], [9.223, 8.025, 18.578], [4.165, 1.307, 23.766], [2.416, 4.076, 22.008], [9.416, 1.354, 21.815], [5.916, 7.852, 23.395], [9.415, 7.852, 23.395], [7.627, 8.266, 17.494], [5.071, 8.359, 15.156], [0.394, 9.087, 18.242], [3.455, 3.642, 15.022], [1.281, 4.448, 16.076], [8.727, 2.392, 17.757], [4.198, 5.341, 20.162], [6.458, 1.417, 15.354], [5.745, 6.683, 19.767], [5.317, 3.629, 14.394], [3.987, 5.161, 16.236], [8.224, 9.152, 12.28], [4.202, 7.868, 20.166], [7.616, 2.857, 13.528], [9.482, 2.136, 13.402], [0.012, 3.455, 17.087], [6.096, 7.158, 16.123], [8.122, 9.364, 16.113], [8.91, 0.454, 14.352], [4.92, 6.722, 13.702], [5.014, 1.042, 16.563], [0.5, 0.356, 20.167], [9.81, 2.53, 15.537], [6.286, 9.2, 14.156]]}, "structure_after_r2SCAN": {"cell_angstrom": [10.5, 10.5, 29.0], "elements": "Si Si Si Si O Si O O O O O O O O Si O Si O O O O Si Si O Si O Si Si O Si O Si O O Si O O Si Si O Si O O O Si O Si O O O O O O O O Si O O O Si O O O O O O Si O O O Si O O O O Hf Hf Hf O O Hf O Hf O Hf O O Hf O O Hf Hf O O Hf Hf O O Hf Hf O O O O Hf O O Hf O Hf O O Hf O O O O O O O Hf O O O O Hf Hf O O O O O Hf Hf O O O O O O O O Hf Hf Li Ta Ta Ta O O O O Ta O O O O O Ta Ta O O O O Li O O O", "tags": "101101010100101010011001100100000010100100011100110111110010110101011110122222222111122111122121111111221112212121212212111211212211122212122222111111111111111111111111", "positions_angstrom": [[5.439, 1.14, 10.962], [0.029, 0.477, 6.166], [6.095, 2.123, 13.859], [2.052, 2.11, 9.964], [0.359, 4.674, 5.527], [10.026, 3.534, 10.684], [9.82, 3.483, 7.549], [9.802, 3.547, 12.284], [0.684, 6.24, 7.737], [3.215, 2.419, 19.356], [0.181, 1.954, 5.515], [3.672, 9.9, 7.818], [0.232, 7.364, 9.952], [10.15, 7.222, 5.538], [4.468, 3.762, 9.476], [7.643, 7.976, 5.616], [10.361, 6.044, 9.115], [6.54, 6.491, 7.414], [8.519, 3.264, 5.246], [4.563, 10.43, 10.269], [2.79, 8.479, 9.96], [5.299, 6.483, 8.426], [2.772, 0.63, 7.217], [3.068, 1.913, 13.776], [8.147, 10.342, 11.228], [7.267, 3.893, 7.468], [9.726, 9.904, 8.687], [2.899, 6.359, 13.589], [4.418, 3.445, 7.918], [9.18, 8.419, 6.043], [9.658, 9.838, 5.367], [4.358, 3.107, 6.347], [4.987, 6.878, 5.335], [2.139, 1.494, 8.445], [1.165, 8.664, 13.008], [1.559, 10.446, 6.375], [0.696, 1.428, 13.396], [0.732, 6.16, 6.107], [6.57, 6.749, 5.826], [5.163, 7.999, 9.077], [3.713, 6.039, 5.998], [9.44, 8.628, 7.662], [3.912, 6.239, 7.602], [5.278, 2.607, 10.284], [4.076, 9.216, 9.269], [0.723, 9.235, 11.572], [8.556, 4.02, 8.423], [9.779, 0.637, 7.611], [2.281, 9.853, 13.418], [-0.142, 8.438, 13.911], [2.232, 6.563, 5.605], [0.494, 2.333, 10.236], [5.195, 5.252, 9.56], [9.106, 0.984, 11.853], [8.607, 3.311, 9.877], [1.196, 8.639, 10.151], [7.074, 5.351, 5.175], [8.817, 5.601, 8.746], [7.107, 4.505, 16.277], [9.993, 3.36, 5.938], [0.282, 4.866, 10.153], [2.474, 1.2, 11.305], [3.708, 4.437, 5.65], [0.764, 9.795, 9.132], [3.584, 1.677, 6.258], [2.023, 7.286, 12.6], [7.146, 3.866, 5.844], [2.937, 3.501, 10.017], [5.371, 1.368, 12.606], [8.728, 9.751, 9.866], [2.128, 0.91, 12.88], [5.812, 2.971, 5.614], [0.149, 5.299, 20.179], [0.029, 6.411, 23.69], [7.032, 6.41, 23.683], [3.532, 10.292, 22.213], [5.281, 2.456, 23.313], [7.031, 10.293, 22.214], [5.281, 3.927, 21.92], [8.783, 6.455, 21.728], [8.78, 2.456, 23.32], [6.918, 0.681, 10.666], [1.649, 6.26, 16.488], [7.778, 6.657, 14.158], [1.693, 1.055, 19.513], [5.282, 6.454, 21.727], [8.782, 3.927, 21.929], [8.301, 8.626, 14.078], [0.246, 7.824, 16.765], [5.165, 5.277, 18.206], [9.029, 6.317, 19.608], [7.032, 5.041, 22.21], [7.027, 3.604, 23.74], [1.645, 9.943, 18.273], [0.032, 5.043, 22.216], [6.395, 5.534, 14.819], [5.324, 2.788, 17.996], [9.162, -0.008, 17.829], [8.011, 0.685, 16.082], [3.556, 3.904, 17.983], [2.616, 7.246, 14.974], [3.968, 9.301, 16.331], [1.778, 1.207, 21.73], [1.78, 9.18, 21.929], [8.516, 1.178, 19.546], [0.286, 7.777, 19.633], [2.437, 4.808, 13.678], [0.029, 10.294, 22.216], [5.283, 1.204, 21.73], [5.216, 1.425, 19.545], [1.777, 6.458, 21.732], [8.946, 4.726, 18.251], [3.531, 5.042, 22.212], [5.562, 7.974, 18.623], [3.533, 6.408, 23.686], [5.098, 0.147, 18.102], [8.78, 9.178, 21.924], [3.532, 3.601, 23.738], [3.49, -0.01, 20.069], [5.282, 9.176, 21.923], [3.745, 9.113, 18.418], [7.026, 0.062, 20.048], [7.048, 2.65, 19.863], [0.03, 1.161, 23.691], [1.819, 5.025, 18.18], [6.904, 4.016, 18.246], [1.781, 2.455, 23.316], [0.458, 2.378, 18.287], [7.03, 8.852, 23.741], [0.028, 8.853, 23.741], [3.176, 2.518, 16.412], [2.606, 7.367, 17.869], [1.9, 6.444, 19.648], [1.78, 7.706, 23.317], [3.532, 8.85, 23.74], [0.031, 3.604, 23.743], [7.014, 5.613, 19.945], [7.031, 1.161, 23.69], [8.615, 7.894, 18.486], [3.53, 1.159, 23.685], [1.781, 3.928, 21.927], [8.78, 1.207, 21.734], [5.281, 7.704, 23.313], [8.78, 7.705, 23.314], [7.041, 8.177, 17.362], [4.642, 8.15, 15.024], [-0.207, 8.926, 18.154], [3.356, 3.468, 14.794], [0.32, 4.698, 16.127], [8.177, 2.294, 17.667], [3.585, 5.19, 20.087], [6.184, 1.298, 15.265], [5.118, 6.523, 19.671], [5.208, 3.552, 14.261], [3.375, 4.969, 16.104], [7.892, 9.138, 12.229], [3.577, 7.715, 20.079], [7.527, 2.749, 13.508], [9.394, 2.007, 13.387], [-0.594, 3.389, 17.103], [5.722, 6.999, 16.009], [7.78, 9.23, 15.983], [8.709, 0.311, 14.283], [4.54, 6.476, 13.647], [4.601, 0.775, 16.367], [-0.117, 0.218, 20.099], [9.514, 2.336, 15.523], [5.864, 9.019, 14.078]]}, "run_times": ["melt and quench of 2 cells with the learned potential PET-MAD, 64 runs (168 atoms): 2,199 to 11,601 s each on 4 vCPUs (AMD EPYC, Intel Xeon).", "r²SCAN relaxation, 127 runs (168 atoms): 124 to 690 s each on 16 vCPUs (AMD EPYC, Intel Xeon).", "HSE06 single point, 4 runs (168 atoms): 436 to 1,161 s each on 16 vCPUs (AMD EPYC, Intel Xeon)."]}